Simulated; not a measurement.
{"formula": "Ba2SrIn2As4", "space_group": "C2/m", "property": "phonon spectrum", "method": {"name": "harmonic phonons by finite displacements in r²SCAN+rVV10", "program": "The DFT code for the forces and phonopy 4.13 for the interpolation, with our own scripts for the force constants and sums", "known_error": "In our tests of r²SCAN on insulators without moments, the highest optical frequency at Γ, without any longitudinal shift, was typically 1.3% from the measured one (91 crystals) and the entropy at 298 K 1.2% (62), with nine in ten within about 6 and 4%, but one soft polar mode was 30% too low."}, "notes": ["The force constants are from frozen waves at 6 distinct wavevectors, on a superlattice that is at least 8 Å across.", "The LO–TO splitting is from Born charges and ε∞ found by perturbation theory with r²SCAN.", "The optical frequencies at Γ are without the shift of the longitudinal modes.", "On a superlattice under 10 Å across the displacements may be off by 5% or more, since it has few of the long waves on which they rest.", "The sums over the modes are given whether or not the crystal survives to each temperature, and leave out anharmonicity and thermal expansion.", "An instability between the calculated wavevectors could be missed, as could a weak one to a uniform strain.", "The Debye temperature is that of a Debye spectrum with the same mean frequency, and can lie far from the usual one, which rests on the sound waves.", "The dispersion's lines are in the reciprocal axes of the conventional cell, and run from Γ up to the wave that doubles the primitive cell. A point with * is interpolated, which is least sure for the lowest branches, and can make a real mode imaginary. At ζ = 0 the longitudinal modes have their shift for that direction. On a superlattice under 10 Å across, a low mode with * can be off by half or more, as one was in our test of HfVGe.", "Wavevectors q are in the reciprocal axes of the conventional cell."], "caution": "The crystal's structure or ground state is in some doubt; see the notes after the results.", "values": {"has_imaginary_modes": false, "highest_frequency_cm-1": 231, "optical_frequencies_at_gamma_cm-1": [54, 56, 63, 69, 72, 74, 77, 85, 91, 93, 107, 110, 124, 129, 130, 146, 147, 155, 162, 165, 169, 174, 214, 218], "highest_longitudinal_frequency_at_gamma_cm-1": 231, "frequencies_at_zone_boundary_cm-1": {"q = (0, 0, 1/2)": [27, 35, 42, 49, 50, 63, 68, 70, 71, 74, 88, 90, 99, 104, 116, 125, 127, 134, 143, 146, 160, 162, 164, 170, 178, 217, 226], "q = (1, 0, 0)": [37, 41, 42, 48, 63, 65, 66, 67, 77, 80, 80, 83, 98, 104, 113, 123, 134, 136, 147, 155, 161, 162, 165, 170, 173, 216, 229], "q = (1, 0, 1/2)": [39, 42, 49, 51, 56, 61, 62, 62, 73, 77, 82, 95, 98, 104, 114, 127, 132, 134, 145, 146, 158, 162, 165, 173, 182, 208, 224], "q = (1/2, 1/2, 1/2)": [55, 58, 62, 63, 70, 71, 77, 78, 81, 85, 89, 102, 106, 108, 118, 122, 127, 130, 153, 155, 161, 169, 170, 171, 174, 207, 210], "q = (1/2, 1/2, 0)": [55, 60, 66, 67, 70, 72, 77, 80, 82, 84, 85, 94, 102, 109, 121, 123, 127, 132, 154, 157, 160, 169, 170, 174, 177, 204, 214]}, "dispersion_cm-1": {"(ζ, 0, 0)": {"ζ = 0": [0, 0, 0, 54, 56, 63, 69, 72, 74, 84, 85, 91, 93, 107, 116, 124, 130, 146, 147, 154, 155, 162, 165, 169, 177, 218, 228], "ζ = 1/2*": [23, 23, 37, 53, 55, 64, 69, 69, 74, 80, 85, 90, 96, 106, 115, 124, 131, 140, 147, 155, 159, 161, 165, 170, 175, 217, 229], "ζ = 1": [37, 41, 42, 48, 63, 65, 66, 67, 77, 80, 80, 83, 98, 104, 113, 123, 134, 136, 147, 155, 161, 162, 165, 170, 173, 216, 229]}, "(0, ζ, 0)": {"ζ = 0": [0, 0, 0, 54, 56, 65, 69, 72, 74, 77, 85, 91, 95, 107, 110, 124, 129, 130, 146, 155, 156, 165, 169, 174, 196, 214, 218], "ζ = 1/2*": [55, 60, 66, 68, 69, 73, 75, 78, 81, 84, 88, 95, 101, 109, 122, 123, 126, 134, 152, 159, 160, 168, 170, 174, 176, 204, 214], "ζ = 1": [37, 41, 42, 48, 63, 65, 66, 67, 77, 80, 80, 83, 98, 104, 113, 123, 134, 136, 147, 155, 161, 162, 165, 170, 173, 216, 229]}, "(0, 0, ζ)": {"ζ = 0": [0, 0, 0, 54, 56, 63, 69, 72, 74, 85, 85, 91, 93, 110, 121, 124, 129, 130, 146, 147, 157, 162, 165, 169, 174, 218, 226], "ζ = 1/4*": [17, 20, 40, 48, 54, 63, 65, 69, 73, 76, 92, 92, 95, 110, 117, 126, 126, 132, 144, 146, 159, 162, 165, 169, 176, 217, 226], "ζ = 1/2": [27, 35, 42, 49, 50, 63, 68, 70, 71, 74, 88, 90, 99, 104, 116, 125, 127, 134, 143, 146, 160, 162, 164, 170, 178, 217, 226]}}, "density_of_states": {"bin_width_cm-1": 20, "percent_of_modes": [0, 2, 10, 21, 12, 10, 12, 9, 14, 2, 6, 1]}, "mean_frequency_cm-1": 115, "mean_frequency_by_element_cm-1": {"Ba": 76, "Sr": 116, "In": 115, "As": 134}, "debye_temperature_of_the_mean_frequency_K": 220, "widest_gap_cm-1": 8, "branch_groups": [{"branches": 25, "range_cm-1": [0, 196], "kinetic_energy_percent": {"As": 44, "Ba": 24, "In": 21, "Sr": 12}}, {"branches": 2, "range_cm-1": [204, 231], "kinetic_energy_percent": {"As": 56, "In": 42}}], "zero_point_energy_meV_per_atom": 21.4, "vibrational_free_energy_meV_per_atom": {"50 K": 20, "100 K": 14, "200 K": -14, "298 K": -52, "600 K": -216, "1000 K": -492}, "vibrational_entropy_J_per_K_mol_atoms": {"50 K": 6.9, "100 K": 18.0, "200 K": 33.1, "298 K": 42.6, "600 K": 59.8, "1000 K": 72.5}, "isochoric_heat_capacity_J_per_K_mol_atoms": {"50 K": 11.9, "100 K": 19.6, "200 K": 23.4, "298 K": 24.2, "600 K": 24.8, "1000 K": 24.9}, "isochoric_specific_heat_at_298_K_J_per_g_K": 0.244, "mean_on_site_force_constant_N_per_m": {"Ba": 51, "Sr": 77, "In": 111, "As": 89}, "rms_displacement_along_one_axis_at_298_K_Å": {"Ba": 0.115, "Sr": 0.105, "In": 0.105, "As": 0.104}, "rms_displacement_along_one_axis_at_0_K_Å": {"Ba": 0.043, "Sr": 0.044, "In": 0.041, "As": 0.045}, "rms_displacement_by_axis_at_298_K_Å": {"Ba": {"a": 0.115, "b": 0.115, "c": 0.114}, "Sr": {"a": 0.106, "b": 0.097, "c": 0.105}, "In": {"a": 0.104, "b": 0.101, "c": 0.116}, "As": {"a": 0.107, "b": 0.101, "c": 0.108}}}, "structure": {"cell": {"a": 16.618, "b": 4.342, "c": 7.875, "beta": 109.09}, "sites": [["Ba", "4i", 0.1242, 0, 0.5487], ["Sr", "2a", 0, 0, 0], ["In", "4i", 0.332, 0, 0.0136], ["As", "4i", 0.214, 0, 0.2047], ["As", "4i", 0.4771, 0, 0.2695]], "relaxed_in": "r²SCAN+rVV10", "starting_structure": "a calculated one from the Alexandria database"}, "ground_state": {"method": "r²SCAN+rVV10", "program": "dft", "energy_above_hull_meV_per_atom": 14, "magnetic_order": "none"}, "notes_on_the_results": {"notes": ["The zone's boundary is listed only where a wave doubles the cell. The softest mode there has 35% of its kinetic energy on In, 32% on As, 21% on Ba and 11% on Sr, and moves the atoms mostly along b.", "The remaining notes are on the crystal's structure and ground state.", "In r²SCAN+rVV10, a gap as narrow as this crystal's is often half the real one, or less."]}, "run_times": {"this_property": ["r²SCAN+rVV10 single point, 81 runs: from 13 s (9 atoms, 192 k-points) to 47 s (18 atoms, 96 k-points) on 16 vCPUs (AMD EPYC), summing to 44 min.", "r²SCAN DFPT permittivity and Born charges with their ground state (9 atoms, 160 k-points, further k-points of its own for the field's response): 96 s on 16 vCPUs (AMD EPYC).", "phonopy, phonon spectrum and thermal properties from given force constants (9 atoms): 2 s on 4 vCPUs (Intel Xeon).", "phonopy, phonon density of states from given force constants (9 atoms): 2 s on 4 vCPUs (Intel Xeon).", "phonopy, phonon dispersion from given force constants (9 atoms): 1 s on 4 vCPUs (Intel Xeon).", "Together these used 12 vCPU-hours."]}}